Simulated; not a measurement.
{"subject": "Diffusion of one Mo adatom at an A step (with a square microfacet) of Ti(0001)", "series": ["Adatoms at an A step (with a square microfacet) of Ti(0001), in which the adatom changes", "Mo adatoms at an A step (with a square microfacet) of metals' close-packed faces, in which the substrate's metal changes"], "substrate": "The cell has Ti₁₀₈ and one adatom, in 8.70 × 20.62 Å at 90°, and is 25.1 Å high. It was cut from the hcp crystal (a = 2.901 Å in PBEsol, and r²SCAN+rVV10's c/a of 1.580), with close-packed rows along x, and its lowest 54 atoms are held. The slab is the vicinal (1 0 -1 8) face, whose straight steps have no kinks and lie only four or five rows apart. In PBEsol the slab's moments of over 0.3 μB are of both signs. The clean slab was relaxed in each semilocal method, also from one random shake, which found nothing lower by over 0.02 eV. No other reconstruction was tried, whatever the real face does.", "method": {"PBEsol": "Plane-wave PAW in the DFT code, with a cutoff of 420 eV (the middle of a smooth one), 4 × 2 k-points shifted off Γ, Gaussian smearing of 0.15 eV extrapolated to zero, and a dipole correction. Spin is collinear, with a free moment. Each site and saddle is converged to 0.03 eV/Å on DFT's own forces, and each saddle's DFT curvature along its path is negative or nearly zero, unless a doubt says otherwise. Forces had an SCF tolerance of 1e-6 eV an atom, which is looser than the default. Each energy had the default, and the program's search for lower electronic states. In a magnetic slab that search keeps the order of the slab's moments.", "r²SCAN+rVV10": "Converged in the same way at its own lattice constant (+0.9%), with a cutoff of 450 eV. Its points began at PBEsol's, and it had no search of its own for other sites or paths.", "RPBE": "Converged in the same way at its own lattice constant (+2.3%), with a cutoff of 420 eV. Its points began at PBEsol's, and it had no search of its own for other sites or paths.", "search": "The learned potential PET-MAD-S v1.6.0 and then PET-OMAD-S v1.0.0, corrected to this case's 73 PBEsol points, proposed the structures. From 20 unlike places it found 6 sites and traced 7 paths between sites, and 1 exchange with one surface atom, of which DFT followed the lowest if it came within about 0.6 eV of the hops. Every energy here is DFT's, but which sites a saddle joins, and the stability of each point in other directions, rest on that corrected potential.", "left_out": "The energies have no zero-point or thermal part, and no spin–orbit coupling. The cell is neutral, and the surface has no defects but those named."}, "known_errors": ["Against 5 measured barriers along steps, r²SCAN+rVV10's median error is 35% (0.27 eV), and against 10 measured Ehrlich–Schwoebel barriers it is 0.15 eV (120% of their mean size), with 0.68 eV the worst. PBEsol's are 39% and 136%, and RPBE's 30% and 98%. Always guessing the median measured value would err by 18% and 0.05 eV (44%), so both miss our marks. It was noticed afterwards that one measured descent probably counts from a trap at the step's brink. Counted so, r²SCAN+rVV10's median error falls to 0.10 eV (85%), which still misses. Real steps have kinks, at which descent can be easier. On flat faces, mostly of metals, r²SCAN+rVV10's barriers have a median error of 26% against 87 measurements, which misses our mark of 20%.", "Against 26 measured adsorption energies of metal atoms, nearly all on metals, r²SCAN+rVV10's median error is 26% (0.53 eV; always guessing the measured median gives 15%), and it binds too strongly in 21. That misses our mark of 10%.", "A harder search from other starts, begun on another potential, was made for 7 random cases of this sort (1 slower one had not ended, and may do worse). It changed none of 27 barriers by over 0.03 eV, and 1 more had a value in only one of the searches. Rearranged structures are only met by chance, and it met one over 0.1 eV below the usual search's lowest in none of those cases.", "In 4 random cases at steps, one more layer with a finer k-mesh and more vacuum changed barriers by a mean of 0.02 eV (4% of their mean size) and at most 0.05 eV, and adsorption energies by a mean of 0.01 eV (1% or less of their mean size) and at most 0.01 eV. It changed one case's Ehrlich–Schwoebel barriers by more, from +0.09 to -0.06 eV by a hop, and from -0.07 to -0.16 by exchange. Wider terraces weren't tried. "], "meanings": "An adsorption energy is from the clean slab and the free atom, and is negative where the atom binds. The terrace's hop runs along the step, between the first and second rows behind the edge's own. A barrier for descending counts from the lowest site at the brink, or from the terrace's if the brink has none. An Ehrlich–Schwoebel barrier is the descent's saddle less that of the terrace's hop. In an exchange the adatom takes the place of an atom of the edge, and pushes it out to the step's foot. Exchange on the terrace and along the foot isn't covered, though on some (100) faces it is the terrace's easier move.", "doubts": ["Some of these results are doubtful; see the notes after them."], "energies_eV": {"barrier for hopping along the step's foot": {"PBEsol": 0.445, "r²SCAN+rVV10": 0.691, "RPBE": 0.561}, "barrier for descending by a hop": {"PBEsol": 1.758, "r²SCAN+rVV10": 1.574, "RPBE": 1.685}, "barrier for descending by exchange": {"PBEsol": 0.093, "r²SCAN+rVV10": 0.023, "RPBE": 0.102}, "adsorption energy at the step's foot": {"PBEsol": -6.4, "r²SCAN+rVV10": -5.135, "RPBE": -5.041}, "adsorption energy in the rearranged structure": {"PBEsol": -6.494}}, "not_found": ["PBEsol has no barrier for hopping on the terrace, as its search found no stable site or no path for that."], "agreement_between_methods": ["The barrier for hopping along the step's foot spans 0.246 eV among these 3 methods, or 43% of their mean size.", "The adsorption energy at the step's foot spans 1.359 eV among these 3 methods, or 25% of their mean size.", "Of descent by a hop and descent by exchange, descent by exchange is lower in PBEsol, r²SCAN+rVV10 and RPBE.", "They agree on the sign of each energy that more than one of them gives."], "sites_and_saddles_in_PBEsol": {"site at the brink": {"nearest_neighbours_A": "1 Ti at 2.21, 2 Ti at 2.42", "distance_beyond_the_edge's_row_A": -1.26, "height_over_the_edge's_row_A": 1.55, "most_displaced_atom_of_the_slab": "Ti, by 0.27 Å", "adatom's_Hirshfeld_moment_muB_along_the_top_layer's": 0.01, "change_in_the_work_function_eV": 0.01, "atoms_around_the_adatom_A": "Mo 0.00 0.00 0.00; Ti 0.00 1.84 -1.21; Ti 1.41 -0.71 -1.83; Ti -1.41 -0.71 -1.83; Ti -2.82 1.44 -1.14; Ti 2.82 1.44 -1.14; Ti 0.00 -3.20 -2.12; Ti 1.45 1.40 -3.53; Ti -1.45 1.40 -3.53"}, "saddle of the descent by a hop": {"nearest_neighbours_A": "1 Ti at 2.06, 1 Ti at 2.19", "distance_beyond_the_edge's_row_A": 0.61, "height_over_the_edge's_row_A": 1.1, "most_displaced_atom_of_the_slab": "Ti, by 0.57 Å", "adatom's_Hirshfeld_moment_muB_along_the_top_layer's": 0.01, "change_in_the_work_function_eV": -0.02, "adatom's_rough_share_of_the_motion_along_the_path": 0.75, "atoms_around_the_adatom_A": "Mo 0.00 0.00 0.00; Ti 1.82 -0.16 -0.94; Ti -1.23 -0.40 -1.76; Ti 0.44 -2.59 -1.60; Ti -1.17 2.10 -2.78; Ti 0.50 -0.70 -3.64; Ti 1.65 1.87 -2.89; Ti -3.95 -0.30 -1.10; Ti -2.67 -2.76 -1.60"}, "saddle of the descent by exchange": {"nearest_neighbours_A": "1 Ti at 2.24, 1 Ti at 2.40, 1 Ti at 2.58, 1 Ti at 2.62", "distance_beyond_the_edge's_row_A": -0.88, "height_over_the_edge's_row_A": 1.37, "most_displaced_atom_of_the_slab": "Ti, by 0.67 Å", "adatom's_Hirshfeld_moment_muB_along_the_top_layer's": 0.0, "change_in_the_work_function_eV": -0.03, "adatom's_rough_share_of_the_motion_along_the_path": 0.23, "atoms_around_the_adatom_A": "Mo 0.00 0.00 0.00; Ti 0.69 1.83 -1.10; Ti -0.92 -1.24 -1.84; Ti 1.84 -0.94 -1.54; Ti -2.14 1.17 -0.96; Ti -0.66 0.93 -3.39; Ti 3.57 1.10 -1.10; Ti 2.23 0.98 -3.42"}, "site at the step's foot": {"nearest_neighbours_A": "2 Ti at 2.42, 2 Ti at 2.44", "distance_beyond_the_edge's_row_A": 2.0, "height_over_the_edge's_row_A": -0.3, "most_displaced_atom_of_the_slab": "Ti, by 0.20 Å", "adatom's_Hirshfeld_moment_muB_along_the_top_layer's": 0.0, "change_in_the_work_function_eV": 0.07, "atoms_around_the_adatom_A": "Mo 0.00 0.00 0.00; Ti -1.45 -1.94 -0.01; Ti 1.45 -1.94 -0.01; Ti 1.52 0.22 -1.89; Ti -1.52 0.22 -1.89; Ti 0.00 2.61 -1.28; Ti 0.00 -2.10 -2.30; Ti 0.00 1.48 -3.86; Ti -2.95 2.69 -1.24; Ti 2.95 2.69 -1.24"}, "saddle along the step's foot": {"nearest_neighbours_A": "1 Ti at 2.33, 2 Ti at 2.55, 1 Ti at 2.57", "distance_beyond_the_edge's_row_A": 2.86, "height_over_the_edge's_row_A": -0.53, "most_displaced_atom_of_the_slab": "Ti, by 0.41 Å", "adatom's_Hirshfeld_moment_muB_along_the_top_layer's": 0.0, "change_in_the_work_function_eV": 0.03, "adatom's_rough_share_of_the_motion_along_the_path": 0.87, "atoms_around_the_adatom_A": "Mo 0.00 0.00 0.00; Ti 0.00 -0.71 -2.22; Ti -1.42 1.71 -1.25; Ti 1.43 1.71 -1.25; Ti 0.00 -2.55 -0.30; Ti -2.71 -0.78 -1.66; Ti 2.72 -0.78 -1.66; Ti 2.88 -2.91 -0.03; Ti -2.88 -2.92 -0.03"}, "rearranged structure": {"nearest_neighbours_A": "1 Ti at 2.47, 1 Ti at 2.54, 1 Ti at 2.55, 1 Ti at 2.60, 1 Ti at 2.75, 1 Ti at 2.94", "distance_beyond_the_edge's_row_A": 0.17, "height_over_the_edge's_row_A": -0.44, "most_displaced_atom_of_the_slab": "Ti, by 2.78 Å, with its neighbours 1 Mo at 2.60, 1 Ti at 2.62, 1 Ti at 2.71, 1 Ti at 2.77, 1 Ti at 3.05 Å", "adatom's_Hirshfeld_moment_muB_along_the_top_layer's": 0.01, "change_in_the_work_function_eV": -0.1, "atoms_around_the_adatom_A": "Mo 0.00 0.00 0.00; Ti -1.40 -0.63 -1.93; Ti 0.26 2.10 -1.41; Ti 1.68 -0.54 -1.85; Ti -0.89 2.25 0.94; Ti -2.70 -0.17 0.49; Ti -1.33 -2.62 -0.05; Ti 2.92 -0.18 0.51; Ti 1.66 -2.61 -0.06; Ti -2.52 1.88 -1.20; Ti 0.15 -3.01 -2.32; Ti 3.13 1.90 -1.30; Ti 0.17 0.80 -3.92"}}, "clean_surface": {"work_function_eV": {"PBEsol": 4.03, "r²SCAN+rVV10": 3.87, "RPBE": 3.72}, "largest_Hirshfeld_moment_of_an_atom_muB": {"PBEsol": 0.54, "r²SCAN+rVV10": 1.8, "RPBE": 1.23}}, "free_atom": {"moment_muB": {"PBEsol": 6.0, "r²SCAN+rVV10": 6.0, "RPBE": 6.0}}, "notes_on_the_results": {"doubts": ["The search met a structure in which the atom has gone beneath the surface, or displaced or reacted with its atoms, and which is 0.09 eV lower in PBEsol. So any barriers are those of a metastable adatom, and the barrier to that structure, which wasn't calculated, may be lower.", "In PBEsol a path between sites leads down into a rearranged structure, on the corrected potential. It wasn't counted as a hop, so the atom may well sink or react before it hops, and no rates are given."]}, "run_times": ["r²SCAN+rVV10 relaxation of a bulk metal in the DFT code (2 atoms): 12 s on 8 vCPUs (AMD EPYC).", "r²SCAN+rVV10 relaxation of a clean slab (108 atoms): 258 s on one H100.", "PBEsol relaxation of a bulk metal in the DFT code (2 atoms): 9 s on 8 vCPUs (AMD EPYC).", "PBEsol relaxation of a clean slab (108 atoms): 36 s on one H100.", "PBEsol relaxation of a clean slab (108 atoms): 3,318 s on 16 vCPUs (Intel Xeon 6975P-C).", "search for sites and paths on the learned potential PET-MAD-S v1.6.0 (109 atoms): 986 s on 8 vCPUs (AMD EPYC).", "PBEsol single points that steer the search in the DFT code, 9 runs (109 atoms): 62 to 147 s each on one H100.", "search for sites and paths on the learned potential PET-OMAD-S v1.0.0, corrected to the DFT points so far, 5 runs (109 atoms): 214 to 687 s each on 8 vCPUs (AMD EPYC, Intel Xeon).", "PBEsol points that settle a minimum, and its search for lower states, in the DFT code, 3 runs (109 atoms): 123 to 179 s each on one H100.", "PBEsol points that settle a saddle, and its search for lower states, in the DFT code, 7 runs (109 atoms): 138 to 580 s each on one H100.", "PBEsol single point of a clean slab, with the search for lower states, in the DFT code (108 atoms): 70 s on one H100.", "PBEsol states of a free atom in the DFT code (1 atoms): 10 s on 8 vCPUs (AMD EPYC).", "PBEsol single points for the adatom's vibrations in the DFT code, 4 runs (109 atoms): 77 to 99 s each on one H100.", "r²SCAN+rVV10 single point of a clean slab, with the search for lower states, in the DFT code (108 atoms): 91 s on one H100.", "r²SCAN+rVV10 states of a free atom in the DFT code (1 atoms): 25 s on 8 vCPUs (AMD EPYC).", "r²SCAN+rVV10 points that settle a minimum, and its search for lower states, in the DFT code, 2 runs (109 atoms): 140 to 144 s each on one H100.", "r²SCAN+rVV10 points that settle a saddle, and its search for lower states, in the DFT code, 3 runs (109 atoms): 155 to 231 s each on one H100.", "RPBE relaxation of a bulk metal in the DFT code (2 atoms): 9 s on 8 vCPUs (AMD EPYC).", "RPBE relaxation of a clean slab, 2 runs (108 atoms): 24 to 63 s each on one H100.", "RPBE single point of a clean slab, with the search for lower states, in the DFT code (108 atoms): 40 s on one H100.", "RPBE states of a free atom in the DFT code (1 atoms): 9 s on 8 vCPUs (AMD EPYC).", "RPBE points that settle a minimum, and its search for lower states, in the DFT code, 2 runs (109 atoms): 73 to 92 s each on one H100.", "RPBE points that settle a saddle, and its search for lower states, in the DFT code, 3 runs (109 atoms): 105 to 372 s each on one H100."]}